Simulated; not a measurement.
{"formula": "Ba2CuAu2", "space_group": "C2/m", "property": "orbital make-up of the electronic states", "method": {"name": "r²SCAN, with Löwdin's projections of the states", "program": "our DFT code", "known_error": "In our tests on 61 crystals, our DFT code and VASP agreed within 0.05 eV on a centre and 1 point on a share nine times in ten, but another choice of orbitals often changes a share by 10 to 60% of itself, and typically moves a centre by 0.1 eV, or by 0.3 for an early metal's d and 0.7 for a metal's p."}, "notes": ["Our DFT code projects the states on free atoms' orbitals, made orthogonal by Löwdin's method, and our own script averages over energy, so counts and shares are approximate.", "A shell's centre is the mean energy of the middle 80% of its filled states, over all its element's atoms, and its marks are the means around their 10% and 90% points. Its count includes its share of the bonds, so a formally empty shell has one too.", "Energies are from the Fermi level, and states are counted down to −12 eV, or −17 for Ba 5p. A shell may have gaps between its marks, so its centre is a mean and needn't be a level. Weight in a distant band can pull a mark far out, and the centre too.", "Densities of states are of both spins, and are converged to about 5%, except beside narrow peaks and in dips. Those at the Fermi level are averaged over about 0.1 eV, so beside a steep edge they take in its tail.", "The rest of the states lies in shells that aren't named, such as most elements' outer s, or in no orbital, as between the atoms. Most metals' empty p shells aren't projected on, so their neighbours' counts and shares take in part of that weight.", "The empty d shell of Ba is projected on for the shares, and not for the counts.", "The d shell of Ba is wide enough to take in part of the neighbours' states, so its weight at the Fermi level can be too high.", "These states are calculated without spin–orbit coupling, which would split Au 5d and Ba 5p."], "values": {"filled_shells": {"Ba 5p": {"electrons_per_atom": 6.0, "centre_eV": -14.11, "lower_mark_eV": -14.4, "upper_mark_eV": -13.9}, "Cu 3d": {"electrons_per_atom": 9.9, "centre_eV": -2.59, "lower_mark_eV": -3.7, "upper_mark_eV": -2.2}, "Au 5d": {"electrons_per_atom": 9.8, "centre_eV": -4.64, "lower_mark_eV": -5.2, "upper_mark_eV": -3.8}}, "states_at_the_fermi_level_per_eV_per_atom": 0.54, "mean_states_per_eV_per_atom_in_ranges_from_the_fermi_level": {"−1.5 to 0 eV": 0.34, "−0.3 to 0 eV": 0.49, "0 to 0.3 eV": 0.47, "0 to 1.5 eV": 0.81}, "shares_at_the_fermi_level_percent": {"Ba 5d": 58, "Au 5d": 3, "Cu 3d": 2, "the rest": 36}, "states_at_the_fermi_level_per_eV_per_atom_of_its_element": {"Ba 5d": 0.79, "Cu 3d": 0.064, "Au 5d": 0.044}}, "structure": {"cell": {"a": 11.938, "b": 4.544, "c": 12.114, "beta": 115.93}, "sites": [["Ba", "4i", 0.0881, 0, 0.3959], ["Ba", "4i", 0.3072, 0, 0.8633], ["Cu", "4i", 0.4237, 0, 0.1824], ["Au", "4i", 0.0472, 0, 0.9083], ["Au", "4i", 0.3674, 0, 0.3706]], "relaxed_in": "r²SCAN", "starting_structure": "a calculated one from the Alexandria database"}, "ground_state": {"method": "r²SCAN", "program": "our DFT code", "energy_above_hull_meV_per_atom": 46, "magnetic_order": "none"}, "notes_on_the_results": {"notes": ["Within 1.5 eV of the Fermi level the density of states, per eV and atom and averaged over about 0.1 eV, is highest (1.29) at +1.35 eV. Within 1.5 eV of the Fermi level it is lowest (0.21) at −0.90 eV."]}, "run_times": {"this_property": ["Our DFT code, r²SCAN single point with density of states, 2 runs (10 atoms, 9×9×9 k-mesh, 16×16×16 k-mesh for the density of states): 2.8 to 3.4 min each on 16 vCPUs (AMD EPYC).", "Of these, the runs added for the analysis of the shells (methods run: r²SCAN) used 54 vCPU-minutes.", "Of these, the runs added for the analysis of the Fermi level (methods run: r²SCAN) used 44 vCPU-minutes.", "A calculation may also rest on runs that weren't added for it."]}}